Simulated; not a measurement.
{"material": "amorphous Mg₂Ta₂O₇ on 4H-SiC", "family": "amorphous insulators on GaN and silicon carbide", "design": {"channel": "4H-SiC", "host": "Ta", "guest": "Mg", "share": 0.5, "nitrogen": 0}, "what": "one periodic stack of amorphous Mg₂Ta₂O₇ and 4H-SiC(0001), with two interfaces", "formula": "Mg18Ta18C120H24O75Si120", "method": "Quenched from the melt with the learned potential PET-MAD, and partly relaxed in r²SCAN with the channel's inner planes held. The barriers use this stack's line-up, HSE06 edges for the channel, and dielectric-dependent PBE0 edges for the vibrating glass. The channel is two mirrored halves, whose backs are capped with hydrogen and face each other across a gap.", "check_against_measurements": {"summary": "Barriers for holes were compared with 18 photoemission values from three groups, mostly of simple oxides on GaN. A change of insulator within one group's values was 0.63 eV off, against 1.03 eV for predicting no change, but among the metal oxides alone it was hardly better than predicting no change. Barriers for electrons failed the same check (1.6 eV off, no better than no change), and oxynitrides, the interface's own dipole and the other properties are unchecked.", "properties": {"barrier for holes": {"bar": "missed, with an error in a change of 0.63 eV, where 0.5 was allowed and predicting no change gives 1.03", "least_change_taken_as_resolved": "0.65 eV"}}, "failed": {"barrier for electrons": "an error in a change of 1.63 eV, against a bar of 0.50 and 1.60 for predicting no change"}}, "known_limit": "Against 12 measured cases on GaN and SiC, ten of this method's conduction edges were within about 0.8 eV, as often high as low. MgO's was about 3 eV too low, and that of an oxide of Al and Ti 1.5 eV too high. So a change in the barrier for electrons between insulators was no better than predicting none.", "caveats": ["By our own rule, a cell is partly crystallised if its cations' strongest Bragg peak is over half a perfect crystal's. Glassy ones have 0.15 to 0.4 of it, and some lie between.", "The hybrid's gaps of these glasses can miss those of real films by about 2 eV either way. Silica's is 9.9 eV against a measured 8.9 (Afanas'ev and Stesmans, 2000), and MgO's barriers on GaN are 2.3 eV for holes and 0.1 for electrons, against a measured 1.2 and 2.8 (Supardan and colleagues, 2019)."], "quench_ps": 13.8, "partly_crystallised": false, "strongest_bragg_peak_of_the_cations": 0.336, "barriers_ev": {"electrons": 0.081, "holes": 3.074}, "r2scan_gap_at_one_k_point_ev": 2.237, "largest_force_left_ev_angstrom": 0.085, "structure_from_learned_potential": {"lattice_angstrom": [[9.228, 5.328, 0.0], [-9.228, 5.328, 0.0], [0.0, 0.0, 44.159]], "sites_fractional": [["Si", 0.997, 0.5026, 0.6219], ["Si", 0.1627, 0.8348, 0.6216], ["Si", 0.0006, 0.0043, 0.6196], ["Si", 0.1657, 0.3389, 0.6212], ["Si", 0.333, 0.6727, 0.6203], ["Si", 0.3355, 0.177, 0.6215], ["Si", 0.5007, 0.5057, 0.6199], ["Si", 0.6677, 0.8413, 0.6211], ["Si", 0.4974, 0.0032, 0.6203], ["Si", 0.6662, 0.3405, 0.621], ["Si", 0.8334, 0.6731, 0.6205], ["Si", 0.8314, 0.1668, 0.6224], ["C", 0.1657, 0.6704, 0.6066], ["C", 0.3309, 0.0051, 0.6078], ["C", 0.1681, 0.1726, 0.6067], ["C", 0.3332, 0.5053, 0.6068], ["C", 0.4999, 0.8381, 0.6063], ["C", 0.5003, 0.3385, 0.6058], ["C", 0.6667, 0.673, 0.6066], ["C", 0.8335, 0.0042, 0.6062], ["C", 0.666, 0.171, 0.608], ["C", 0.8321, 0.5049, 0.6069], ["C", 0.9998, 0.8366, 0.6059], ["C", 0.9968, 0.3343, 0.6072], ["Si", 0.1663, 0.6672, 0.5639], ["Si", 0.3325, 0.0008, 0.5641], ["Si", 0.1671, 0.1678, 0.5638], ["Si", 0.333, 0.5009, 0.5638], ["Si", 0.5, 0.8339, 0.5636], ["Si", 0.4999, 0.334, 0.5634], ["Si", 0.6668, 0.6679, 0.5637], ["Si", 0.8333, 0.0009, 0.5637], ["Si", 0.6669, 0.1676, 0.5642], ["Si", 0.8331, 0.5008, 0.564], ["Si", 0.0, 0.8335, 0.5635], ["Si", 0.9991, 0.333, 0.5643], ["C", 0.1667, 0.5, 0.5494], ["C", 0.3333, 0.8333, 0.5494], ["C", 0.1667, 1.0, 0.5494], ["C", 0.3333, 0.3333, 0.5494], ["C", 0.5, 0.6667, 0.5494], ["C", 0.5, 0.1667, 0.5494], ["C", 0.6667, 0.5, 0.5494], ["C", 0.8333, 0.8333, 0.5494], ["C", 0.6667, 1.0, 0.5494], ["C", 0.8333, 0.3333, 0.5494], ["C", 0.0, 0.6667, 0.5494], ["C", 0.0, 0.1667, 0.5494], ["Si", 0.1667, 0.5, 0.5065], ["Si", 0.3333, 0.8333, 0.5065], ["Si", 0.1667, 1.0, 0.5065], ["Si", 0.3333, 0.3333, 0.5065], ["Si", 0.5, 0.6667, 0.5065], ["Si", 0.5, 0.1667, 0.5065], ["Si", 0.6667, 0.5, 0.5065], ["Si", 0.8333, 0.8333, 0.5065], ["Si", 0.6667, 1.0, 0.5065], ["Si", 0.8333, 0.3333, 0.5065], ["Si", 0.0, 0.6667, 0.5065], ["Si", 0.0, 0.1667, 0.5065], ["C", 0.1667, 0.6667, 0.4923], ["C", 0.3333, 0.0, 0.4923], ["C", 0.1667, 0.1667, 0.4923], ["C", 0.3333, 0.5, 0.4923], ["C", 0.5, 0.8333, 0.4923], ["C", 0.5, 0.3333, 0.4923], ["C", 0.6667, 0.6667, 0.4923], ["C", 0.8333, 0.0, 0.4923], ["C", 0.6667, 0.1667, 0.4923], ["C", 0.8333, 0.5, 0.4923], ["C", 0.0, 0.8333, 0.4923], ["C", 0.0, 0.3333, 0.4923], ["Si", 0.1667, 0.6667, 0.4495], ["Si", 0.3333, 0.0, 0.4495], ["Si", 0.1667, 0.1667, 0.4495], ["Si", 0.3333, 0.5, 0.4495], ["Si", 0.5, 0.8333, 0.4495], ["Si", 0.5, 0.3333, 0.4495], ["Si", 0.6667, 0.6667, 0.4495], ["Si", 0.8333, 0.0, 0.4495], ["Si", 0.6667, 0.1667, 0.4495], ["Si", 0.8333, 0.5, 0.4495], ["Si", 0.0, 0.8333, 0.4495], ["Si", 0.0, 0.3333, 0.4495], ["C", 1.0, 0.5, 0.4354], ["C", 0.1667, 0.8333, 0.4354], ["C", 0.0, 0.0, 0.4354], ["C", 0.1667, 0.3333, 0.4354], ["C", 0.3333, 0.6667, 0.4354], ["C", 0.3333, 0.1667, 0.4354], ["C", 0.5, 0.5, 0.4354], ["C", 0.6667, 0.8333, 0.4354], ["C", 0.5, 1.0, 0.4354], ["C", 0.6667, 0.3333, 0.4354], ["C", 0.8333, 0.6667, 0.4354], ["C", 0.8333, 0.1667, 0.4354], ["Si", 1.0, 0.5, 0.3925], ["Si", 0.1667, 0.8333, 0.3925], ["Si", 0.0, 0.0, 0.3925], ["Si", 0.1667, 0.3333, 0.3925], ["Si", 0.3333, 0.6667, 0.3925], ["Si", 0.3333, 0.1667, 0.3925], ["Si", 0.5, 0.5, 0.3925], ["Si", 0.6667, 0.8333, 0.3925], ["Si", 0.5, 1.0, 0.3925], ["Si", 0.6667, 0.3333, 0.3925], ["Si", 0.8333, 0.6667, 0.3925], ["Si", 0.8333, 0.1667, 0.3925], ["C", 0.1667, 0.6667, 0.3782], ["C", 0.3333, 0.0, 0.3782], ["C", 0.1667, 0.1667, 0.3782], ["C", 0.3333, 0.5, 0.3782], ["C", 0.5, 0.8333, 0.3782], ["C", 0.5, 0.3333, 0.3782], ["C", 0.6667, 0.6667, 0.3782], ["C", 0.8333, 0.0, 0.3782], ["C", 0.6667, 0.1667, 0.3782], ["C", 0.8333, 0.5, 0.3782], ["C", 0.0, 0.8333, 0.3782], ["C", 0.0, 0.3333, 0.3782], ["H", 0.1667, 0.6667, 0.354], ["H", 0.3333, 0.0, 0.354], ["H", 0.1667, 0.1667, 0.354], ["H", 0.3333, 0.5, 0.354], ["H", 0.5, 0.8333, 0.354], ["H", 0.5, 0.3333, 0.354], ["H", 0.6667, 0.6667, 0.354], ["H", 0.8333, 0.0, 0.354], ["H", 0.6667, 0.1667, 0.354], ["H", 0.8333, 0.5, 0.354], ["H", 0.0, 0.8333, 0.354], ["H", 0.0, 0.3333, 0.354], ["Si", 0.0039, 0.5045, 0.999], ["Si", 0.1655, 0.8372, 0.9985], ["Si", 0.9986, 0.9997, 1.0], ["Si", 0.1644, 0.3342, 0.9985], ["Si", 0.3347, 0.6741, 0.9982], ["Si", 0.336, 0.1684, 0.0008], ["Si", 0.5013, 0.5002, 0.0001], ["Si", 0.6651, 0.8334, 0.999], ["Si", 0.5046, 0.0029, 0.001], ["Si", 0.6689, 0.3354, 0.0007], ["Si", 0.8347, 0.6685, 0.9991], ["Si", 0.8354, 0.1688, 0.001], ["C", 0.1672, 0.6697, 0.0136], ["C", 0.3355, 0.0016, 0.0139], ["C", 0.167, 0.169, 0.0134], ["C", 0.3325, 0.502, 0.0121], ["C", 0.5011, 0.8348, 0.0144], ["C", 0.5023, 0.3347, 0.0149], ["C", 0.667, 0.6676, 0.0138], ["C", 0.8323, 0.0006, 0.0141], ["C", 0.6697, 0.1702, 0.015], ["C", 0.8361, 0.5021, 0.0135], ["C", 0.9991, 0.8346, 0.0144], ["C", 0.002, 0.3368, 0.0138], ["Si", 0.1667, 0.6673, 0.0564], ["Si", 0.3334, 0.9998, 0.0568], ["Si", 0.1666, 0.1672, 0.0567], ["Si", 0.3328, 0.5004, 0.0561], ["Si", 0.5, 0.8332, 0.0569], ["Si", 0.5006, 0.3336, 0.0573], ["Si", 0.6669, 0.6671, 0.0566], ["Si", 0.8328, 0.9996, 0.0568], ["Si", 0.6671, 0.1673, 0.0574], ["Si", 0.8342, 0.5007, 0.0567], ["Si", 0.9997, 0.8333, 0.0568], ["Si", 0.0008, 0.3343, 0.0569], ["C", 0.1667, 0.5, 0.0711], ["C", 0.3333, 0.8333, 0.0711], ["C", 0.1667, 1.0, 0.0711], ["C", 0.3333, 0.3333, 0.0711], ["C", 0.5, 0.6667, 0.0711], ["C", 0.5, 0.1667, 0.0711], ["C", 0.6667, 0.5, 0.0711], ["C", 0.8333, 0.8333, 0.0711], ["C", 0.6667, 1.0, 0.0711], ["C", 0.8333, 0.3333, 0.0711], ["C", 0.0, 0.6667, 0.0711], ["C", 0.0, 0.1667, 0.0711], ["Si", 0.1667, 0.5, 0.114], ["Si", 0.3333, 0.8333, 0.114], ["Si", 0.1667, 1.0, 0.114], ["Si", 0.3333, 0.3333, 0.114], ["Si", 0.5, 0.6667, 0.114], ["Si", 0.5, 0.1667, 0.114], ["Si", 0.6667, 0.5, 0.114], ["Si", 0.8333, 0.8333, 0.114], ["Si", 0.6667, 1.0, 0.114], ["Si", 0.8333, 0.3333, 0.114], ["Si", 0.0, 0.6667, 0.114], ["Si", 0.0, 0.1667, 0.114], ["C", 0.1667, 0.6667, 0.1283], ["C", 0.3333, 0.0, 0.1283], ["C", 0.1667, 0.1667, 0.1283], ["C", 0.3333, 0.5, 0.1283], ["C", 0.5, 0.8333, 0.1283], ["C", 0.5, 0.3333, 0.1283], ["C", 0.6667, 0.6667, 0.1283], ["C", 0.8333, 0.0, 0.1283], ["C", 0.6667, 0.1667, 0.1283], ["C", 0.8333, 0.5, 0.1283], ["C", 0.0, 0.8333, 0.1283], ["C", 0.0, 0.3333, 0.1283], ["Si", 0.1667, 0.6667, 0.1711], ["Si", 0.3333, 0.0, 0.1711], ["Si", 0.1667, 0.1667, 0.1711], ["Si", 0.3333, 0.5, 0.1711], ["Si", 0.5, 0.8333, 0.1711], ["Si", 0.5, 0.3333, 0.1711], ["Si", 0.6667, 0.6667, 0.1711], ["Si", 0.8333, 0.0, 0.1711], ["Si", 0.6667, 0.1667, 0.1711], ["Si", 0.8333, 0.5, 0.1711], ["Si", 0.0, 0.8333, 0.1711], ["Si", 0.0, 0.3333, 0.1711], ["C", 1.0, 0.5, 0.1852], ["C", 0.1667, 0.8333, 0.1852], ["C", 0.0, 0.0, 0.1852], ["C", 0.1667, 0.3333, 0.1852], ["C", 0.3333, 0.6667, 0.1852], ["C", 0.3333, 0.1667, 0.1852], ["C", 0.5, 0.5, 0.1852], ["C", 0.6667, 0.8333, 0.1852], ["C", 0.5, 1.0, 0.1852], ["C", 0.6667, 0.3333, 0.1852], ["C", 0.8333, 0.6667, 0.1852], ["C", 0.8333, 0.1667, 0.1852], ["Si", 1.0, 0.5, 0.2281], ["Si", 0.1667, 0.8333, 0.2281], ["Si", 0.0, 0.0, 0.2281], ["Si", 0.1667, 0.3333, 0.2281], ["Si", 0.3333, 0.6667, 0.2281], ["Si", 0.3333, 0.1667, 0.2281], ["Si", 0.5, 0.5, 0.2281], ["Si", 0.6667, 0.8333, 0.2281], ["Si", 0.5, 1.0, 0.2281], ["Si", 0.6667, 0.3333, 0.2281], ["Si", 0.8333, 0.6667, 0.2281], ["Si", 0.8333, 0.1667, 0.2281], ["C", 0.1667, 0.6667, 0.2424], ["C", 0.3333, 0.0, 0.2424], ["C", 0.1667, 0.1667, 0.2424], ["C", 0.3333, 0.5, 0.2424], ["C", 0.5, 0.8333, 0.2424], ["C", 0.5, 0.3333, 0.2424], ["C", 0.6667, 0.6667, 0.2424], ["C", 0.8333, 0.0, 0.2424], ["C", 0.6667, 0.1667, 0.2424], ["C", 0.8333, 0.5, 0.2424], ["C", 0.0, 0.8333, 0.2424], ["C", 0.0, 0.3333, 0.2424], ["H", 0.1667, 0.6667, 0.2666], ["H", 0.3333, 0.0, 0.2666], ["H", 0.1667, 0.1667, 0.2666], ["H", 0.3333, 0.5, 0.2666], ["H", 0.5, 0.8333, 0.2666], ["H", 0.5, 0.3333, 0.2666], ["H", 0.6667, 0.6667, 0.2666], ["H", 0.8333, 0.0, 0.2666], ["H", 0.6667, 0.1667, 0.2666], ["H", 0.8333, 0.5, 0.2666], ["H", 0.0, 0.8333, 0.2666], ["H", 0.0, 0.3333, 0.2666], ["O", 0.504, 0.2528, 0.8224], ["Ta", 0.6803, 0.151, 0.9358], ["O", 0.3535, 0.9537, 0.716], ["O", 0.4471, 0.95, 0.8434], ["Ta", 0.695, 0.6988, 0.8012], ["O", 0.346, 0.6574, 0.8493], ["O", 0.6684, 0.3335, 0.9626], ["O", 0.3844, 0.6097, 0.7525], ["O", 0.1575, 0.0154, 0.702], ["O", 0.3515, 0.4048, 0.8576], ["O", 0.647, 0.1253, 0.803], ["Ta", 0.9771, 0.4759, 0.7978], ["O", 0.5607, 0.5213, 0.7845], ["O", 0.301, 0.0717, 0.8761], ["Ta", 0.3047, 0.5314, 0.8799], ["Ta", 0.9488, 0.643, 0.8601], ["O", 0.8388, 0.6927, 0.6579], ["O", 0.6445, 0.8383, 0.7914], ["O", 0.5131, 0.5095, 0.657], ["Mg", 0.663, 0.6847, 0.6813], ["O", 0.9811, 0.1359, 0.7065], ["O", 0.9743, 0.6352, 0.9005], ["O", 0.3937, 0.8663, 0.7806], ["Mg", 0.5052, 0.8081, 0.9335], ["O", 0.2312, 0.6785, 0.7097], ["O", 0.3482, 0.2079, 0.659], ["Mg", 0.1434, 0.4946, 0.6792], ["Mg", 0.5438, 0.8254, 0.8397], ["O", 0.2293, 0.9921, 0.8116], ["O", 0.1421, 0.3231, 0.9598], ["Ta", 0.1953, 0.5704, 0.7455], ["O", 0.6498, 0.477, 0.911], ["Mg", 0.1549, 0.1827, 0.6815], ["Ta", 0.6876, 0.2831, 0.8325], ["O", 0.5528, 0.8589, 0.7101], ["Mg", 0.8352, 0.5172, 0.9352], ["O", 0.1614, 0.8437, 0.9626], ["O", 0.1534, 0.0106, 0.7594], ["O", 0.8138, 0.1409, 0.6597], ["Mg", 0.6279, 0.6147, 0.8859], ["O", 0.3392, 0.6941, 0.9618], ["Ta", 0.1283, 0.1005, 0.7981], ["O", 0.7677, 0.9747, 0.8488], ["Ta", 0.4934, 0.3401, 0.9351], ["O", 0.4705, 0.638, 0.903], ["O", 0.2731, 0.2827, 0.7904], ["Ta", 0.4385, 0.0271, 0.884], ["O", 0.7705, 0.4915, 0.8461], ["O", 0.101, 0.4084, 0.7214], ["O", 0.0791, 0.4037, 0.7773], ["Mg", 0.1596, 0.1399, 0.9399], ["O", 0.6449, 0.0038, 0.9104], ["O", 0.5009, 0.4803, 0.9633], ["O", 0.7881, 0.804, 0.8986], ["Ta", 0.9077, 0.9495, 0.8708], ["Mg", 0.201, 0.7322, 0.9356], ["Mg", 0.8246, 0.1022, 0.8127], ["O", 0.985, 0.7316, 0.7183], ["O", 0.6361, 0.6695, 0.8417], ["Mg", 0.4493, 0.4643, 0.7456], ["O", 0.5352, 0.0161, 0.9642], ["O", 0.0638, 0.6136, 0.8324], ["O", 0.4461, 0.1374, 0.7665], ["Ta", 0.5163, 0.3534, 0.6856], ["O", 0.0071, 0.0056, 0.6564], ["O", 0.9943, 0.9993, 0.9631], ["Mg", 0.6546, 0.2188, 0.7499], ["O", 0.3583, 0.861, 0.9074], ["Ta", 0.7916, 0.0229, 0.6948], ["O", 0.9624, 0.1038, 0.7823], ["Mg", 0.4333, 0.3915, 0.8187], ["O", 0.8939, 0.3166, 0.8268], ["O", 0.482, 0.9861, 0.6577], ["O", 0.6515, 0.3491, 0.6582], ["Ta", 0.9973, 0.8383, 0.6857], ["Mg", 0.8334, 0.8334, 0.9426], ["O", 0.9959, 0.5019, 0.6578], ["O", 0.7978, 0.3992, 0.7794], ["O", 0.7547, 0.1156, 0.7309], ["Mg", 0.217, 0.2057, 0.8753], ["O", 0.3286, 0.2919, 0.9138], ["Mg", 0.9733, 0.2214, 0.7449], ["O", 0.6645, 0.8297, 0.962], ["O", 0.8827, 0.7569, 0.7903], ["O", 0.6435, 0.1895, 0.8679], ["O", 0.1704, 0.3459, 0.6581], ["O", 0.3317, 0.6814, 0.6581], ["Ta", 0.3951, 0.8443, 0.6884], ["O", 0.5886, 0.5199, 0.7112], ["O", 0.0089, 0.5054, 0.9609], ["O", 0.3314, 0.2844, 0.7178], ["Ta", 0.4132, 0.017, 0.8036], ["O", 0.8376, 0.1795, 0.9635], ["O", 0.0924, 0.6462, 0.7697], ["Ta", 0.0482, 0.3827, 0.9284], ["O", 0.3398, 0.1797, 0.9639], ["O", 0.9624, 0.8198, 0.8522], ["Mg", 0.526, 0.8309, 0.7561], ["O", 0.1164, 0.3321, 0.8933], ["O", 0.1493, 0.8309, 0.659], ["Mg", 0.0279, 0.7895, 0.7598], ["O", 0.0358, 0.0631, 0.9007], ["O", 0.6685, 0.849, 0.6581], ["O", 0.5388, 0.2328, 0.7143], ["O", 0.0677, 0.1004, 0.8396], ["O", 0.5238, 0.1773, 0.9181], ["O", 0.8244, 0.859, 0.7028], ["Ta", 0.3179, 0.101, 0.731], ["O", 0.8543, 0.3273, 0.9167], ["O", 0.1779, 0.5655, 0.9114], ["O", 0.8336, 0.666, 0.9621]]}, "structure_after_r2scan": {"lattice_angstrom": [[9.228, 5.328, 0.0], [-9.228, 5.328, 0.0], [0.0, 0.0, 44.159]], "sites_fractional": [["Si", 0.9967, 0.4994, 0.6219], ["Si", 0.1616, 0.8309, 0.621], ["Si", 0.9993, 0.9998, 0.6196], ["Si", 0.165, 0.3347, 0.6212], ["Si", 0.332, 0.6682, 0.6198], ["Si", 0.3349, 0.1728, 0.621], ["Si", 0.4996, 0.5013, 0.6199], ["Si", 0.6673, 0.8374, 0.6209], ["Si", 0.497, 0.9986, 0.6205], ["Si", 0.6659, 0.3366, 0.6207], ["Si", 0.8324, 0.6689, 0.6201], ["Si", 0.8317, 0.1635, 0.6224], ["C", 0.1652, 0.6671, 0.6065], ["C", 0.331, 0.0016, 0.6079], ["C", 0.1671, 0.1685, 0.6068], ["C", 0.3325, 0.5013, 0.6067], ["C", 0.4995, 0.8345, 0.6063], ["C", 0.5, 0.335, 0.6058], ["C", 0.6656, 0.6691, 0.6066], ["C", 0.8331, 0.0009, 0.6062], ["C", 0.6656, 0.1673, 0.6082], ["C", 0.8317, 0.5014, 0.6068], ["C", 0.9988, 0.8334, 0.6057], ["C", 0.9967, 0.3315, 0.6073], ["Si", 0.1662, 0.6666, 0.5638], ["Si", 0.3326, 0.0002, 0.5641], ["Si", 0.1668, 0.1671, 0.5638], ["Si", 0.3329, 0.5001, 0.5637], ["Si", 0.4999, 0.8333, 0.5635], ["Si", 0.4999, 0.3335, 0.5634], ["Si", 0.6665, 0.6672, 0.5637], ["Si", 0.8333, 0.0003, 0.5637], ["Si", 0.6668, 0.1668, 0.5642], ["Si", 0.833, 0.5002, 0.5639], ["Si", 0.9998, 0.833, 0.5633], ["Si", 0.9991, 0.3324, 0.5643], ["C", 0.1667, 0.5, 0.5494], ["C", 0.3333, 0.8333, 0.5494], ["C", 0.1667, 1.0, 0.5494], ["C", 0.3333, 0.3333, 0.5494], ["C", 0.5, 0.6667, 0.5494], ["C", 0.5, 0.1667, 0.5494], ["C", 0.6667, 0.5, 0.5494], ["C", 0.8333, 0.8333, 0.5494], ["C", 0.6667, 1.0, 0.5494], ["C", 0.8333, 0.3333, 0.5494], ["C", 0.0, 0.6667, 0.5494], ["C", 0.0, 0.1667, 0.5494], ["Si", 0.1667, 0.5, 0.5065], ["Si", 0.3333, 0.8333, 0.5065], ["Si", 0.1667, 1.0, 0.5065], ["Si", 0.3333, 0.3333, 0.5065], ["Si", 0.5, 0.6667, 0.5065], ["Si", 0.5, 0.1667, 0.5065], ["Si", 0.6667, 0.5, 0.5065], ["Si", 0.8333, 0.8333, 0.5065], ["Si", 0.6667, 1.0, 0.5065], ["Si", 0.8333, 0.3333, 0.5065], ["Si", 0.0, 0.6667, 0.5065], ["Si", 0.0, 0.1667, 0.5065], ["C", 0.1667, 0.6667, 0.4923], ["C", 0.3333, 0.0, 0.4923], ["C", 0.1667, 0.1667, 0.4923], ["C", 0.3333, 0.5, 0.4923], ["C", 0.5, 0.8333, 0.4923], ["C", 0.5, 0.3333, 0.4923], ["C", 0.6667, 0.6667, 0.4923], ["C", 0.8333, 0.0, 0.4923], ["C", 0.6667, 0.1667, 0.4923], ["C", 0.8333, 0.5, 0.4923], ["C", 0.0, 0.8333, 0.4923], ["C", 0.0, 0.3333, 0.4923], ["Si", 0.1667, 0.6667, 0.4495], ["Si", 0.3333, 0.0, 0.4495], ["Si", 0.1667, 0.1667, 0.4495], ["Si", 0.3333, 0.5, 0.4495], ["Si", 0.5, 0.8333, 0.4495], ["Si", 0.5, 0.3333, 0.4495], ["Si", 0.6667, 0.6667, 0.4495], ["Si", 0.8333, 0.0, 0.4495], ["Si", 0.6667, 0.1667, 0.4495], ["Si", 0.8333, 0.5, 0.4495], ["Si", 0.0, 0.8333, 0.4495], ["Si", 0.0, 0.3333, 0.4495], ["C", 1.0, 0.5, 0.4354], ["C", 0.1667, 0.8333, 0.4354], ["C", 0.0, 0.0, 0.4354], ["C", 0.1667, 0.3333, 0.4354], ["C", 0.3333, 0.6667, 0.4354], ["C", 0.3333, 0.1667, 0.4354], ["C", 0.5, 0.5, 0.4354], ["C", 0.6667, 0.8333, 0.4354], ["C", 0.5, 1.0, 0.4354], ["C", 0.6667, 0.3333, 0.4354], ["C", 0.8333, 0.6667, 0.4354], ["C", 0.8333, 0.1667, 0.4354], ["Si", 1.0, 0.5, 0.3925], ["Si", 0.1667, 0.8333, 0.3925], ["Si", 0.0, 0.0, 0.3925], ["Si", 0.1667, 0.3333, 0.3925], ["Si", 0.3333, 0.6667, 0.3925], ["Si", 0.3333, 0.1667, 0.3925], ["Si", 0.5, 0.5, 0.3925], ["Si", 0.6667, 0.8333, 0.3925], ["Si", 0.5, 1.0, 0.3925], ["Si", 0.6667, 0.3333, 0.3925], ["Si", 0.8333, 0.6667, 0.3925], ["Si", 0.8333, 0.1667, 0.3925], ["C", 0.1667, 0.6667, 0.3782], ["C", 0.3333, 0.0, 0.3782], ["C", 0.1667, 0.1667, 0.3782], ["C", 0.3333, 0.5, 0.3782], ["C", 0.5, 0.8333, 0.3782], ["C", 0.5, 0.3333, 0.3782], ["C", 0.6667, 0.6667, 0.3782], ["C", 0.8333, 0.0, 0.3782], ["C", 0.6667, 0.1667, 0.3782], ["C", 0.8333, 0.5, 0.3782], ["C", 0.0, 0.8333, 0.3782], ["C", 0.0, 0.3333, 0.3782], ["H", 0.1667, 0.6667, 0.354], ["H", 0.3333, 0.0, 0.354], ["H", 0.1667, 0.1667, 0.354], ["H", 0.3333, 0.5, 0.354], ["H", 0.5, 0.8333, 0.354], ["H", 0.5, 0.3333, 0.354], ["H", 0.6667, 0.6667, 0.354], ["H", 0.8333, 0.0, 0.354], ["H", 0.6667, 0.1667, 0.354], ["H", 0.8333, 0.5, 0.354], ["H", 0.0, 0.8333, 0.354], ["H", 0.0, 0.3333, 0.354], ["Si", 0.0037, 0.501, 0.9994], ["Si", 0.1656, 0.8333, 0.9983], ["Si", 0.9985, 0.9964, 0.0001], ["Si", 0.1645, 0.3301, 0.9992], ["Si", 0.3348, 0.6697, 0.9986], ["Si", 0.3353, 0.1643, 0.0011], ["Si", 0.5005, 0.496, 0.9999], ["Si", 0.665, 0.83, 0.999], ["Si", 0.5037, 0.9991, 0.0014], ["Si", 0.6672, 0.3309, 0.0009], ["Si", 0.8343, 0.6646, 0.9991], ["Si", 0.8359, 0.1661, 0.0008], ["C", 0.1673, 0.6665, 0.0136], ["C", 0.3349, 0.9981, 0.0139], ["C", 0.1668, 0.1654, 0.0136], ["C", 0.3328, 0.4986, 0.0123], ["C", 0.5012, 0.8317, 0.0144], ["C", 0.5015, 0.3314, 0.0149], ["C", 0.6666, 0.6641, 0.0135], ["C", 0.8324, 0.9981, 0.0139], ["C", 0.6697, 0.1671, 0.0149], ["C", 0.8351, 0.4983, 0.0133], ["C", 0.9992, 0.8314, 0.0142], ["C", 0.0017, 0.3337, 0.0139], ["Si", 0.1666, 0.6667, 0.0564], ["Si", 0.3332, 0.9991, 0.0568], ["Si", 0.1665, 0.1665, 0.0568], ["Si", 0.3329, 0.4998, 0.0562], ["Si", 0.5001, 0.8327, 0.0569], ["Si", 0.5005, 0.333, 0.0573], ["Si", 0.6667, 0.6664, 0.0565], ["Si", 0.8327, 0.9992, 0.0568], ["Si", 0.6673, 0.1668, 0.0574], ["Si", 0.8339, 0.5, 0.0567], ["Si", 0.9997, 0.8327, 0.0567], ["Si", 0.0006, 0.3337, 0.0569], ["C", 0.1667, 0.5, 0.0711], ["C", 0.3333, 0.8333, 0.0711], ["C", 0.1667, 1.0, 0.0711], ["C", 0.3333, 0.3333, 0.0711], ["C", 0.5, 0.6667, 0.0711], ["C", 0.5, 0.1667, 0.0711], ["C", 0.6667, 0.5, 0.0711], ["C", 0.8333, 0.8333, 0.0711], ["C", 0.6667, 1.0, 0.0711], ["C", 0.8333, 0.3333, 0.0711], ["C", 0.0, 0.6667, 0.0711], ["C", 0.0, 0.1667, 0.0711], ["Si", 0.1667, 0.5, 0.114], ["Si", 0.3333, 0.8333, 0.114], ["Si", 0.1667, 1.0, 0.114], ["Si", 0.3333, 0.3333, 0.114], ["Si", 0.5, 0.6667, 0.114], ["Si", 0.5, 0.1667, 0.114], ["Si", 0.6667, 0.5, 0.114], ["Si", 0.8333, 0.8333, 0.114], ["Si", 0.6667, 1.0, 0.114], ["Si", 0.8333, 0.3333, 0.114], ["Si", 0.0, 0.6667, 0.114], ["Si", 0.0, 0.1667, 0.114], ["C", 0.1667, 0.6667, 0.1283], ["C", 0.3333, 0.0, 0.1283], ["C", 0.1667, 0.1667, 0.1283], ["C", 0.3333, 0.5, 0.1283], ["C", 0.5, 0.8333, 0.1283], ["C", 0.5, 0.3333, 0.1283], ["C", 0.6667, 0.6667, 0.1283], ["C", 0.8333, 0.0, 0.1283], ["C", 0.6667, 0.1667, 0.1283], ["C", 0.8333, 0.5, 0.1283], ["C", 0.0, 0.8333, 0.1283], ["C", 0.0, 0.3333, 0.1283], ["Si", 0.1667, 0.6667, 0.1711], ["Si", 0.3333, 0.0, 0.1711], ["Si", 0.1667, 0.1667, 0.1711], ["Si", 0.3333, 0.5, 0.1711], ["Si", 0.5, 0.8333, 0.1711], ["Si", 0.5, 0.3333, 0.1711], ["Si", 0.6667, 0.6667, 0.1711], ["Si", 0.8333, 0.0, 0.1711], ["Si", 0.6667, 0.1667, 0.1711], ["Si", 0.8333, 0.5, 0.1711], ["Si", 0.0, 0.8333, 0.1711], ["Si", 0.0, 0.3333, 0.1711], ["C", 1.0, 0.5, 0.1852], ["C", 0.1667, 0.8333, 0.1852], ["C", 0.0, 0.0, 0.1852], ["C", 0.1667, 0.3333, 0.1852], ["C", 0.3333, 0.6667, 0.1852], ["C", 0.3333, 0.1667, 0.1852], ["C", 0.5, 0.5, 0.1852], ["C", 0.6667, 0.8333, 0.1852], ["C", 0.5, 1.0, 0.1852], ["C", 0.6667, 0.3333, 0.1852], ["C", 0.8333, 0.6667, 0.1852], ["C", 0.8333, 0.1667, 0.1852], ["Si", 1.0, 0.5, 0.2281], ["Si", 0.1667, 0.8333, 0.2281], ["Si", 0.0, 0.0, 0.2281], ["Si", 0.1667, 0.3333, 0.2281], ["Si", 0.3333, 0.6667, 0.2281], ["Si", 0.3333, 0.1667, 0.2281], ["Si", 0.5, 0.5, 0.2281], ["Si", 0.6667, 0.8333, 0.2281], ["Si", 0.5, 1.0, 0.2281], ["Si", 0.6667, 0.3333, 0.2281], ["Si", 0.8333, 0.6667, 0.2281], ["Si", 0.8333, 0.1667, 0.2281], ["C", 0.1667, 0.6667, 0.2424], ["C", 0.3333, 0.0, 0.2424], ["C", 0.1667, 0.1667, 0.2424], ["C", 0.3333, 0.5, 0.2424], ["C", 0.5, 0.8333, 0.2424], ["C", 0.5, 0.3333, 0.2424], ["C", 0.6667, 0.6667, 0.2424], ["C", 0.8333, 0.0, 0.2424], ["C", 0.6667, 0.1667, 0.2424], ["C", 0.8333, 0.5, 0.2424], ["C", 0.0, 0.8333, 0.2424], ["C", 0.0, 0.3333, 0.2424], ["H", 0.1667, 0.6667, 0.2666], ["H", 0.3333, 0.0, 0.2666], ["H", 0.1667, 0.1667, 0.2666], ["H", 0.3333, 0.5, 0.2666], ["H", 0.5, 0.8333, 0.2666], ["H", 0.5, 0.3333, 0.2666], ["H", 0.6667, 0.6667, 0.2666], ["H", 0.8333, 0.0, 0.2666], ["H", 0.6667, 0.1667, 0.2666], ["H", 0.8333, 0.5, 0.2666], ["H", 0.0, 0.8333, 0.2666], ["H", 0.0, 0.3333, 0.2666], ["O", 0.496, 0.2257, 0.8217], ["Ta", 0.6742, 0.1403, 0.9356], ["O", 0.353, 0.9424, 0.7148], ["O", 0.4393, 0.921, 0.8429], ["Ta", 0.6867, 0.6716, 0.8021], ["O", 0.3362, 0.6289, 0.851], ["O", 0.6632, 0.3238, 0.9625], ["O", 0.3744, 0.5826, 0.7527], ["O", 0.1547, 0.0035, 0.7018], ["O", 0.3321, 0.3737, 0.8571], ["O", 0.6365, 0.0953, 0.8017], ["Ta", 0.9712, 0.4487, 0.7988], ["O", 0.5536, 0.4957, 0.7849], ["O", 0.2986, 0.0471, 0.8754], ["Ta", 0.2941, 0.5026, 0.8816], ["Ta", 0.9444, 0.6162, 0.8606], ["O", 0.835, 0.6845, 0.6576], ["O", 0.6281, 0.8046, 0.7923], ["O", 0.5104, 0.5012, 0.6572], ["Mg", 0.6601, 0.676, 0.6812], ["O", 0.9826, 0.125, 0.7064], ["O", 0.9726, 0.6178, 0.901], ["O", 0.3799, 0.8356, 0.7794], ["Mg", 0.5024, 0.7899, 0.9336], ["O", 0.2364, 0.6671, 0.7105], ["O", 0.3469, 0.2011, 0.6589], ["Mg", 0.1398, 0.485, 0.6792], ["Mg", 0.5328, 0.7941, 0.8402], ["O", 0.2204, 0.9619, 0.811], ["O", 0.1421, 0.3149, 0.9607], ["Ta", 0.1876, 0.5518, 0.7455], ["O", 0.648, 0.4627, 0.911], ["Mg", 0.155, 0.1736, 0.6812], ["Ta", 0.6808, 0.2578, 0.8308], ["O", 0.5495, 0.8392, 0.7106], ["Mg", 0.8325, 0.5072, 0.9361], ["O", 0.1625, 0.8355, 0.9623], ["O", 0.1474, 0.9874, 0.7588], ["O", 0.8172, 0.1371, 0.6597], ["Mg", 0.6245, 0.6002, 0.887], ["O", 0.3394, 0.6855, 0.9621], ["Ta", 0.1179, 0.0713, 0.7974], ["O", 0.7593, 0.9433, 0.8481], ["Ta", 0.4908, 0.3296, 0.9353], ["O", 0.463, 0.6135, 0.9037], ["O", 0.263, 0.2534, 0.791], ["Ta", 0.4373, 0.0052, 0.8837], ["O", 0.7686, 0.4634, 0.8458], ["O", 0.0888, 0.3942, 0.7208], ["O", 0.0747, 0.3808, 0.7772], ["Mg", 0.1591, 0.1296, 0.9397], ["O", 0.6402, 0.9913, 0.9105], ["O", 0.4985, 0.4722, 0.9629], ["O", 0.7826, 0.7879, 0.8994], ["Ta", 0.9037, 0.9262, 0.8706], ["Mg", 0.1969, 0.7136, 0.9367], ["Mg", 0.8119, 0.0709, 0.8122], ["O", 0.9825, 0.7166, 0.7173], ["O", 0.6251, 0.6377, 0.8424], ["Mg", 0.4474, 0.4466, 0.7454], ["O", 0.5345, 0.0113, 0.9646], ["O", 0.0594, 0.5848, 0.8331], ["O", 0.4377, 0.11, 0.7663], ["Ta", 0.515, 0.3438, 0.6852], ["O", 0.0034, 0.9976, 0.6566], ["O", 0.9937, 0.9946, 0.9632], ["Mg", 0.6468, 0.1958, 0.7501], ["O", 0.356, 0.8407, 0.9074], ["Ta", 0.7945, 0.0136, 0.694], ["O", 0.9532, 0.0779, 0.7819], ["Mg", 0.4229, 0.3639, 0.8192], ["O", 0.8868, 0.283, 0.826], ["O", 0.4841, 0.9775, 0.6581], ["O", 0.6515, 0.3427, 0.6582], ["Ta", 0.9948, 0.826, 0.6852], ["Mg", 0.8347, 0.8272, 0.9429], ["O", 0.9957, 0.4981, 0.6577], ["O", 0.7873, 0.374, 0.7818], ["O", 0.7526, 0.1007, 0.7301], ["Mg", 0.2131, 0.1767, 0.875], ["O", 0.3266, 0.2786, 0.913], ["Mg", 0.9691, 0.2038, 0.7451], ["O", 0.6653, 0.8248, 0.9619], ["O", 0.8742, 0.7376, 0.7896], ["O", 0.638, 0.1619, 0.866], ["O", 0.169, 0.3382, 0.6581], ["O", 0.3306, 0.6719, 0.6578], ["Ta", 0.3977, 0.8321, 0.688], ["O", 0.5867, 0.5095, 0.7111], ["O", 0.0071, 0.4993, 0.961], ["O", 0.3271, 0.2703, 0.7178], ["Ta", 0.4035, 0.9867, 0.803], ["O", 0.8415, 0.1793, 0.9628], ["O", 0.0772, 0.6183, 0.7696], ["Ta", 0.0352, 0.3624, 0.9301], ["O", 0.3395, 0.1721, 0.9639], ["O", 0.9455, 0.7866, 0.8519], ["Mg", 0.5156, 0.8002, 0.7562], ["O", 0.0993, 0.3045, 0.896], ["O", 0.1454, 0.823, 0.6584], ["Mg", 0.0196, 0.7659, 0.7594], ["O", 0.037, 0.0369, 0.9002], ["O", 0.6688, 0.8433, 0.6582], ["O", 0.5351, 0.2224, 0.7146], ["O", 0.0609, 0.0684, 0.8394], ["O", 0.5189, 0.1639, 0.9169], ["O", 0.8242, 0.8479, 0.7029], ["Ta", 0.3139, 0.0852, 0.7305], ["O", 0.8442, 0.3163, 0.9165], ["O", 0.1738, 0.5437, 0.9126], ["O", 0.8326, 0.6595, 0.9621]]}, "definitions": "The barrier for holes is the channel's valence edge less the insulator's, and that for electrons is the insulator's conduction edge less the channel's. By our own rule, the glass's valence edge passes over one filled level for every 20 anions, which in oxides usually puts it 0.2 to 0.7 eV under the highest, and with nitrogen can put it further. Its conduction edge passes over up to as many empty levels that are spread over fewer than ten atoms.", "run_times": ["r²SCAN and HSE06 on the channel's crystal (8 atoms): 8 s on 16 vCPUs (Intel Xeon).", "melt, quench and vibrations of the glass with PET-MAD, 6 runs (110 atoms): 1,496 to 3,610 s each on 4 vCPUs (AMD EPYC).", "r²SCAN relaxation of the glass in the DFT code, 6 runs (110 atoms): 138 to 618 s each on 16 vCPUs (AMD EPYC, Intel Xeon).", "levels of the glass in the DFT code, once with HSE06 and twice with dielectric-dependent PBE0, 6 runs (110 atoms): 251 to 332 s each on 16 vCPUs (AMD EPYC).", "melt and quench of the insulator on the channel with PET-MAD, 10 runs (279 atoms): 734 to 1,786 s each on 16 vCPUs (AMD EPYC, Intel Xeon).", "r²SCAN relaxation of the stack in the DFT code, 10 runs (375 atoms): 192 to 468 s each on 16 vCPUs (AMD EPYC, Intel Xeon)."]}